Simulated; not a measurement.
{"formula": "ZnIn2O4", "space_group": "Fd-3m", "property": "point defect", "of": {"defect": "Tb on In's site"}, "method": {"name": "HSE06 supercell at one k-point, with the atoms held where r²SCAN left them after a search in PBEsol, and corrected for its size, with the 4f electrons of Tb held in the core, as many as Tb³⁺ has", "program": "VASP 6.6.1, with our DFT code for the band gap and the permittivities, and pydefect 0.10.1 for the correction", "known_error": "This sort of defect wasn't checked systematically, but donors' levels deeper than 0.1 eV were 0.3 eV from measured ones on average, and anion vacancies' 0.5 eV; any level at which the 4f shell of Tb gains or loses an electron is missing, and so is any charge that needs one."}, "notes": ["The 4f electrons of Tb are held in the core, so any band edge, level or trapping that they would bring is left out.", "An electron that might trap itself beside it wasn't sought. Only the nearest neighbours are listed, so longer bonds may be left out.", "The remaining notes are on the crystal's structure and ground state.", "The gap of an oxide of Zn, Cd, In or tetravalent Sn in r²SCAN is often half the real one."], "caution": "Some of these results are doubtful; see the notes after them.", "values": {"host_band_gap_eV": 2.95, "stable_charges": [0], "further_charges_may_be_stable": true, "transition_levels": []}, "structure": {"origin_choice": 2, "cell": {"a": 8.925}, "sites": [["Zn", "8a", 0.125, 0.125, 0.125], ["In", "16d", 0.5, 0.5, 0.5], ["O", "32e", 0.256, 0.256, 0.256]], "relaxed_in": "r²SCAN", "starting_structure": "a calculated one from the Materials Project"}, "ground_state": {"method": "r²SCAN", "program": "our DFT code", "energy_above_hull_meV_per_atom": 33, "magnetic_order": "none"}, "notes_on_the_results": {"notes": ["Charges from +2 to −2 were calculated, in a supercell of 84 atoms whose images lie 10.9 Å apart. There, at one mean-value k-point, away from Γ, VASP relaxed 13 defect structures with PBEsol, and then, with r²SCAN, the best at each charge that the defect held. A relaxation stops, often at its first step in the second functional, once it is predicted to gain under 4 meV more in the first or 8 meV in the second, and that gain is counted. One that runs out of steps may have up to 50 meV left. The size correction (after Kumagai and Oba) uses a static permittivity of 10.5.", "VASP then ran HSE06 on two of the defect's structures and on the perfect cell, with the atoms held. Those are the states that were stable in r²SCAN or might become so, and the hybrid hasn't tested any other charge. The valence-band top is the perfect cell's highest level, moved by r²SCAN's step from its k-point to the true top, and the gap of 3.0 eV is HSE06's by our DFT code.", "The study in r²SCAN has these doubts. A hole traps itself beside it by 0.21 eV, and in the perfect crystal by perhaps 0.20 eV, so the defect hardly binds it, and the energy and levels at a charge of +1 aren't counted. The hybrid ran only on its structures, so a level beside a charge of +1 isn't settled here either.", "The defect is neutral at every Fermi level, with no level found in the gap. No positive state was found to be stable in the gap (though the crossing (+1/0) lies only 0.07 eV inside the valence band). No negative state was found to be stable in the gap.", "Counting from the valence-band top, the study from r²SCAN's energies, in the same gap, has (+1/0) at 0.21 eV. That study's energy at a charge of +1 isn't plain r²SCAN's, whose self-interaction tends to spread a carrier. The trapped hole's energy is taken from its orbital, as calculated in the same structure without that carrier. Not all of that study's levels are settled.", "At a charge of 0, it has 6 O at 2.27 Å, where In had 6 O at 2.18 Å.", "HSE06 often makes so wide a gap too narrow, by a few tenths of an eV or, in the widest, by over 2 eV, so levels may lie further from one edge or both than is given, and one just inside the true gap may be missed.", "The remaining notes are on the crystal's structure and ground state.", "Learned potentials relaxed some other structures of this formula and put them higher, and DFT didn't calculate them, so one may still be lower."]}, "run_times": {"this_property": ["Our DFT code, r²SCAN single point (14 atoms, 4×4×4 k-mesh): 4 s on 4 vCPUs (Intel Xeon 6975P-C).", "Our DFT code, HSE06 single point (14 atoms, 4×4×4 k-mesh): 18 s on 16 vCPUs (Intel Xeon).", "Our DFT code, r²SCAN single point with band energies (14 atoms, 5×5×5 k-mesh, bands at 4 k-points): 6 s on 4 vCPUs (Intel Xeon 6975P-C).", "Our DFT code, r²SCAN DFPT Γ-point phonons, permittivity and Born charges with their ground state (14 atoms, 5×5×5 k-mesh, further k-points of its own for the field's response): 2.7 min on 4 vCPUs (AMD EPYC).", "pydefect, finite-size charge corrections, 16 runs: 2 to 4 s each on 4 vCPUs (AMD EPYC), summing to 40 s.", "Its runs, timed or not, include those on the perfect crystal, and the semilocal search for the defect's structures."]}}